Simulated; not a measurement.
{"formula": "Ca2Co6P5", "space_group": "I4/mmm", "property": "surface energy and work function", "of": {"face": "(1 0 1)", "termination": "half a plane of P, with half a plane of Co at 0.17 Å, half a plane of Co at 0.55 Å, half a plane of P at 0.73 Å and P at 1.12 Å beneath it as cut"}, "method": {"name": "r²SCAN on a slab", "program": "dft"}, "notes": ["The cut isn't flat, but goes round some atoms.", "The slab is bare and stoichiometric. A learned potential (PET-OMat) chose its cut and starting positions, from which r²SCAN relaxed it.", "The remaining notes are on the crystal's structure and ground state.", "r²SCAN puts the magnetic metals Cr, Fe and Co too low in energy beside many of their compounds, so one that has been made can seem unstable, most of all where that element is among its competing phases.", "r²SCAN can give a metal moments that are too large, or that the real one lacks, and can choose the wrong order."], "caution": "Some of these results are doubtful; see the notes after them.", "values": {"surface_energy_J_per_m2": null, "work_function_eV": null}, "structure": {"cell": {"a": 3.745, "c": 24.58}, "sites": [["Ca", "4e", 0, 0, 0.1508], ["Co", "4d", 0, 0.5, 0.25], ["Co", "8g", 0, 0.5, 0.052], ["P", "2a", 0, 0, 0], ["P", "4e", 0, 0, 0.2962], ["P", "4e", 0, 0, 0.402]], "relaxed_in": "r²SCAN", "starting_structure": "a calculated one from the Open Quantum Materials Database", "slab": {"atoms": 78, "thickness_A": 11.1, "surface_cell": {"a": 3.74, "b": 24.86, "gamma": 90.0}}}, "ground_state": {"method": "r²SCAN", "program": "dft", "energy_above_hull_meV_per_atom": 21, "magnetic_order": "antiferromagnetic", "kind_of_order_is_decided_in_this_method": false}, "notes_on_the_results": {"notes": ["The slab, or the cell that it's set against, may not have kept the crystal's state of spins and orbitals. So its figures are unreliable, and none is given as a value.", "The cut breaks 17.2 Ca–P (2.95 Å), 12.9 Co–Co (2.65 Å) and 12.9 Co–P (2.19 to 2.27 Å) bonds per nm², besides 2.1 P–P (2.60 Å) contacts, for the two new faces together.", "The remaining notes are on the crystal's structure and ground state.", "The magnetic order is undecided, since the lowest states are too close to rank with confidence."], "on_the_method": {"known_error": "None applies, since it gives no value."}}, "run_times": {"this_property": ["The learned potential PET-OMat, first guess at the structure, which DFT may not use (26 atoms): 13 s on 4 vCPUs (AMD EPYC).", "The learned potential PET-OMat, screening and relaxations of candidate slabs, 5 runs: from 10 s (at most 96 atoms) to 2.1 min (at most 96 atoms, 4 faces) on 16 vCPUs, summing to 7.8 min.", "r²SCAN relaxation in a fixed cell, 6 runs (spin-polarised, cell with vacuum): from 2.9 min (26 atoms, 100 k-points, 8 steps) to 19 min (78 atoms, 20 k-points, 7 steps) on 16 vCPUs (Intel Xeon), summing to 64 min.", "r²SCAN single point, 10 runs (spin-polarised): from 2.6 min (26 atoms, 675 k-points) to 17 min (52 atoms, 121 k-points, cell with vacuum) on 16 vCPUs, summing to 65 min.", "Together these used 36 vCPU-hours.", "These runs were for 6 cuts of its faces together."]}}